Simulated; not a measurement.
{"formula": "AgMnO4", "space_group": "P2_1/c", "property": "point defect", "of": {"defect": "interstitial H"}, "method": {"name": "HSE06 supercell at one k-point, with the atoms held where r²SCAN left them after a search in PBEsol, and corrected for its size", "program": "VASP 6.6.1, with our DFT code for the band gap and the permittivities, and pydefect 0.10.1 for the correction", "known_error": "This sort of defect wasn't checked systematically, but donors' levels deeper than 0.1 eV were 0.3 eV from measured ones on average, and anion vacancies' 0.5 eV."}, "notes": ["Charges from +1 to −1 were calculated, in a supercell of 96 atoms whose images lie 11.1 Å apart. There, at one mean-value k-point, away from Γ, VASP relaxed twelve defect structures with PBEsol, and then, with r²SCAN, the best at each charge that the defect held. A relaxation stops, often at its first step in the second functional, once it is predicted to gain under 4 meV more in the first or 8 meV in the second, and that gain is counted. One that runs out of steps may have up to 50 meV left. The size correction (after Kumagai and Oba) uses a static permittivity of 9.5 to 12.7 by axis.", "The remaining notes are on the crystal's structure and ground state.", "r²SCAN puts Cu's and Ag's filled d levels too high, so such a compound's gap is typically 0.8 to 1.5 eV too narrow, and can close."], "caution": "Some of these results are doubtful; see the notes after them.", "structure": {"cell": {"a": 5.568, "b": 8.269, "c": 8.687, "beta": 126.11}, "sites": [["Ag", "4e", 0.0986, 0.0395, 0.343], ["Mn", "4e", 0.3915, 0.6884, 0.6532], ["O", "4e", 0.1973, 0.646, 0.0892], ["O", "4e", 0.23, 0.5612, 0.4826], ["O", "4e", 0.2818, 0.2264, 0.788], ["O", "4e", 0.4212, 0.6152, 0.8369]], "relaxed_in": "r²SCAN", "starting_structure": "a measured one from the Crystallography Open Database"}, "values": {"host_band_gap_eV": 1.44, "stable_charges": [0], "further_charges_may_be_stable": true, "transition_levels": []}, "ground_state": {"method": "r²SCAN", "program": "our DFT code", "energy_above_hull_meV_per_atom": 75, "magnetic_order": "none"}, "notes_on_the_results": {"notes": ["VASP then ran HSE06 on three of the defect's structures and on the perfect cell, with the atoms held. Those are the states that were stable in r²SCAN or might become so, and the hybrid hasn't tested any other charge. The valence-band top is the perfect cell's highest level, moved by r²SCAN's step from its k-point to the true top, and the gap of 1.4 eV is HSE06's by our DFT code.", "The defect is neutral at every Fermi level, with no level found in the gap. No positive state was found to be stable in the gap (though the crossing (+1/0) lies only 0.05 eV inside the valence band). No negative state was found to be stable in the gap (but no starting structure put a second electron into the first one's distortion).", "Counting from the valence-band top, the study from r²SCAN's energies, in the same gap, has (+1/0) at 0.80 eV. That study's energy at a charge of 0 isn't plain r²SCAN's, whose self-interaction tends to spread a carrier. The trapped electron's energy is taken from its orbital, as calculated in the same structure without that carrier. Not all of that study's levels are settled.", "At a charge of 0, with one unpaired electron and 70% of the atoms' spin on one Mn, it has 1 O at 0.98 Å.", "At a charge of 0, HSE06 leaves a force of 1.3 eV/Å, net of any in the perfect cell, on an atom, so that state might gain up to some tenths of an eV by relaxing. With self-interaction taken out, the study in r²SCAN traps an electron 0.64 eV from the conduction-band bottom, at a charge of 0. Methods can differ by half an eV or more on such a carrier, even on one structure.", "In our runs such a defect very seldom keeps an odd electron at every Fermi level, so another stable charge and its level may well have been missed. Only its likeliest places were calculated, so a lower one may have been missed. Only the nearest neighbours are listed, so longer bonds may be left out.", "Another form of this crystal is 5 meV per atom lower, so this one may be unstable to a distortion that this supercell can't hold."]}, "run_times": {"this_property": ["Our DFT code, r²SCAN single point (24 atoms, 36 k-points): 14 s on 4 vCPUs (Intel Xeon 6975P-C).", "Our DFT code, HSE06 single point with band energies (24 atoms, 54 k-points, bands at 2 k-points): 3.3 min on 16 vCPUs (AMD EPYC).", "Our DFT code, r²SCAN single point with band energies (24 atoms, 60 k-points, bands at 4 k-points): 20 s on 16 vCPUs (Intel Xeon).", "Our DFT code, r²SCAN DFPT Γ-point phonons, permittivity and Born charges with their ground state (24 atoms, 120 k-points, further k-points of its own for the field's response): 10 min on 16 vCPUs (Intel Xeon).", "pydefect, finite-size charge corrections, 19 runs: 2 to 5 s each on 4 vCPUs (AMD EPYC), summing to 53 s.", "Its runs, timed or not, include those on the perfect crystal, and the semilocal search for the defect's structures."]}}